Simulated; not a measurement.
{"formula": "Ba3U2SnS9", "space_group": "P-3m1", "property": "Mössbauer parameters", "of": {"nucleus": "119Sn"}, "method": {"name": "r²SCAN+rVV10", "program": "dft", "known_error": "In our tests its isomer shifts missed 27 measured ones by 0.12 mm/s on average, and its splittings were typically a quarter off, and too large for tin(II)."}, "notes": ["The parameters are for atoms at rest. Velocities are for the γ ray of 23.87 keV. The splitting has the sign of eQVzz, for the excited level's tabulated quadrupole moment Q of −132 mb (Stone, IAEA, INDC(NDS)-0833, 2021).", "The hyperfine field rests on the calculated magnetic order, leaves out its orbital and dipolar parts, and isn't given as a value. At Sb in Pd₂MnSb it was 15% too large (Phys. Rev. C 13, OSTI 7362589).", "The isomer shift is against CaSnO₃ or SnO₂, from the density at the nucleus by a straight line that is fitted to the measured shifts of 27 sites. How well it ranks similar crystals hasn't been tested.", "Spin–orbit coupling is left out, which can move the gradients at and beside U and Sn. In our tests it moved some heavy elements' by next to nothing, and Bi's in Bi₂Se₃ by over half.", "The gradients are those of the magnetic state, whose order, uneven filling of the orbitals or slight distortion can give a site a gradient or an asymmetry that the structure's symmetry forbids.", "The remaining notes are on the crystal's structure and ground state.", "A partly filled 5f shell has several states in r²SCAN, and a calculation can end in one that is up to 0.1 eV per atom above the lowest, with another gap and another ranking of the magnetic orders.", "The ground state's moments on uranium are the spins alone, without the orbital moments that spin–orbit coupling brings. The real moments on uranium, and their order, may be quite different, or they may vanish.", "r²SCAN puts the filled 5f levels of uranium too high and the empty ones too low, so the real gap may be much wider than r²SCAN's.", "With spin–orbit coupling a gap in r²SCAN+rVV10 is usually too narrow, so it needn't be nearer the real one than the gap without.", "r²SCAN+rVV10 can choose the wrong magnetic order, or give one to a crystal that really has none."], "structure": {"cell": {"a": 7.304, "c": 8.958}, "sites": [["Ba", "1a", 0, 0, 0], ["Ba", "2d", "1/3", "2/3", 0.3416], ["U", "2d", "1/3", "2/3", 0.8272], ["Sn", "1b", 0, 0, 0.5], ["S", "3e", 0.5, 0, 0], ["S", "6i", 0.1664, 0.8336, 0.6663]], "relaxed_in": "r²SCAN+rVV10", "starting_structure": "a calculated one from the Alexandria database"}, "values": {"sites": {"Sn": {"isomer_shift_mm_per_s": 2.48, "quadrupole_splitting_mm_per_s": 0.13, "Vzz_1e21_V_per_m2": -1.51, "asymmetry": 0, "Vzz_axis": "along c", "contact_hyperfine_field_T": null}}}, "ground_state": {"method": "r²SCAN+rVV10", "program": "dft", "energy_above_hull_meV_per_atom": 91, "magnetic_order": "antiferromagnetic"}, "notes_on_the_results": {"notes": ["At Sn the calculation gives a contact hyperfine field of zero.", "By Löwdin's projections, Sn's valence shell holds 1.43 s and 1.89 p electrons, of which the p orbital along the axis of Vzz holds 0.64 electrons, and the two across it 0.63 each on average. These counts move charge from anions to cations, so they compare only between sites with like neighbours, and to about 0.03 electron. In our tests an imbalance of under 0.2 electron followed the gradient poorly. In a few test crystals an s electron was worth about +3.6 mm/s of shift, and a p electron −0.4.", "The remaining notes are on the crystal's structure and ground state.", "Against the structure on which the magnetic orders were first compared, the lowest one's relaxation shifts atoms by up to 0.13 Å."]}, "run_times": {"this_property": ["r²SCAN+rVV10 single point with electric field gradients (15 atoms, 5×5×5 k-mesh, spin-polarised): 96 s on 16 vCPUs (Intel Xeon).", "r²SCAN+rVV10 single point (15 atoms, 5×5×5 k-mesh, spin-polarised): 75 s on 16 vCPUs (Intel Xeon).", "Together these used 46 vCPU-minutes."]}}